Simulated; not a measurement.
{"material": "amorphous HfSiO₄", "defect": "Ir in place of Hf", "method": "These results are calculated by density functional theory, in the hybrid HSE06 unless a key names another functional. The film is modelled by 6 periodic cells, with no surface, which were chosen from 8 for a low energy, a wide gap and few dangling bonds. First the learned potential PET-MAD-S 1.6 quenched them from the melt at about 70 K/ps, with springs to keep hot anions from pairing. r²SCAN then aged each by keeping whichever of over 100 local disturbances lowered it, and r²SCAN+rVV10 relaxed it to zero stress. Plain r²SCAN then relaxed its atoms once more. Each site is a random Hf atom of a cell. The film only relaxes about the defect, and isn't melted or annealed with it, so an impurity that was there during growth may be bonded otherwise. Our plane-wave PAW DFT code relaxed each charge at fixed volume and spin, first in r²SCAN (500 eV) from distorted starts and from the neighbouring charges' structures, and then in HSE06 (450 eV) from the best of those, at Γ. Spin–orbit coupling and zero-point motion are left out. Charged cells have Kumagai and Oba's correction, and vertical levels that of Gake et al., both in our own code, with the film's dielectric constants from perturbation theory in r²SCAN, at Γ in one to three of its cells.", "known_error": "In our tests, mostly on vacancies, H and main-group guests in oxides and nitrides, a site's thermodynamic level in HSE06 moved by 0.05 eV in VASP at the same structures (root mean square), by 0.2 in a cell four times as large, and by 0.2 with 60% more starts, which moved a mean of six sites by 0.1. Most hardly moved, and a few by 1 eV or more. Those starts moved HSE06's vertical levels by 0.4 eV, and formation energies in both HSE06 and r²SCAN by 0.2, apart from two sites in Si₃N₄. Where we compared them, HSE06's gaps of such cells lay from about 1.5 eV under measured ones (SiO₂ and AlN) to about 1 over (Nb₂O₅), so whether a level near an edge is in a real film's gap isn't settled.", "check_against_measurements": "In HSE06, eleven vertical levels in amorphous oxides were 0.9 eV from measured absorption, photoemission and detrapping energies (root mean square), which misses our bar of 0.6, though an absorption also has the attraction that these leave out. The error in a change was 1.2 eV, against 2.1 for predicting none. HSE06's thermodynamic levels in two silicate glasses failed against redox potentials in melts: under 80% of pairs were in order, and changes were worse than predicting none. A melt compensates each charge and these cells don't, and the errors follow the defect's charge, by about 1 eV for each unit.", "definitions": "A level is the Fermi level at which two relaxed charges are equal in energy, whatever barrier lies between them. A vertical level keeps the atoms of its first charge, and has no attraction between electron and hole. Each method's edges are its own highest filled and lowest empty levels of the same cell with nothing added. They can be tail states, and they and the film's own traps can lie on the miscoordinated atoms that a fast quench leaves. U is the level at which a charge gains an electron less that at which it loses one. It is given only at sites where every carrier is on or beside the defect, and the spin on the Ir changes in both steps with no bond between anions made or broken, so its mean needn't be the difference of the mean levels. A carrier counts as spread if under about half of it lies in a sphere of 15 atoms' volume. So small a cell can't hold a shallow, hydrogen-like state. A state with no unpaired electron is spin-restricted. Each method has its own state of each charge, which is the lowest that it found, except that one with a spread carrier has to be 0.7 eV lower to count, and one with a carrier trapped elsewhere 0.5 eV. Charges that weren't tried can be lower, as the film itself can trap further carriers. A bond is any contact within 0.45 Å of the covalent radii's sum that no third atom bridges at over 80°. Formation energies have the Fermi level at the method's own valence edge, and exchange atoms with fcc Ir and hcp Hf. They leave out what the glass itself gained, where undoing the defect shows a gain. If the Ir held all the change, its formal valence would be the charge plus 4. An atom's spin or share is that in its Voronoi cell.", "charges_tried": ["+1", "0", "−1", "−2", "−3"], "site": "5 of 6", "place_angstrom": [0.06, 0.48, 0.44], "bonds_of_the_Hf_that_was_there_in_r2scan": "O at 1.94, O at 2.06, O at 2.06, O at 2.07, O at 2.09, O at 2.39 Å", "the_host_cells_atoms_by_number_of_bonds_in_r2scan": {"Hf": {"5": 5, "6": 9, "7": 4}, "O": {"2": 40, "3": 29, "4": 3}, "Si": {"4": 18}}, "structure_before_relaxing_made_from_the_r2scan_host": {"lattice_angstrom": [[11.917, 0.089, -0.048], [0.1, 10.959, -0.023], [-0.044, -0.022, 11.707]], "positions_angstrom": {"Hf1": [8.77, 1.28, 11.3], "Hf2": [3.52, 7.93, 1.06], "Hf3": [5.63, 10.28, 0.23], "Hf4": [7.26, 10.35, 9.0], "Hf5": [11.68, 1.98, 4.82], "Hf6": [3.83, 9.63, 4.35], "Hf7": [6.43, 8.06, 6.2], "Hf8": [4.87, 8.41, 9.19], "Hf9": [7.52, 6.52, 8.94], "Hf10": [10.15, 3.34, 2.2], "Hf11": [7.11, 8.44, 2.9], "Hf12": [7.24, 3.29, 9.19], "Hf13": [11.33, 5.19, 5.19], "Hf14": [0.29, 3.2, 10.49], "Hf15": [1.76, 10.79, 9.39], "Hf16": [8.92, 8.49, 11.28], "Hf17": [10.35, 4.05, 7.98], "O18": [3.36, 3.97, 8.41], "O19": [3.06, 6.53, 9.05], "O20": [10.43, 0.71, 10.25], "O21": [10.52, 1.32, 3.08], "O22": [12.01, 10.23, 8.63], "O23": [5.75, 6.94, 8.07], "O24": [9.33, 9.65, 9.22], "O25": [10.73, 4.71, 10.14], "O26": [1.11, 6.04, 4.98], "O27": [8.04, 8.33, 4.79], "O28": [8.25, 10.84, 2.82], "O29": [1.53, 7.56, 7.08], "O30": [10.36, 8.79, 5.96], "O31": [9.82, 6.41, 4.9], "O32": [5.85, 2.89, 10.71], "O33": [8.52, 4.91, 8.46], "O34": [10.9, 3.3, 6.06], "O35": [6.68, 6.6, 2.67], "O36": [0.69, 7.6, 9.62], "O37": [2.1, 0.93, 7.92], "O38": [6.04, 6.36, 5.38], "O39": [10.88, 8.17, 11.49], "O40": [10.05, 0.55, 7.5], "O41": [5.52, 9.01, 1.8], "O42": [1.62, 1.9, 5.44], "O43": [7.21, 8.32, 9.88], "O44": [6.12, 0.85, 1.35], "O45": [4.07, 4.96, 10.86], "O46": [11.17, 2.48, 0.46], "O47": [8.79, 6.39, 10.75], "O48": [5.72, 9.12, 4.58], "O49": [7.51, 0.25, 7.24], "O50": [1.34, 0.48, 1.91], "O51": [11.59, 3.72, 3.56], "O52": [8.39, 8.41, 1.4], "O53": [8.7, 1.75, 5.4], "O54": [8.72, 2.66, 7.79], "O55": [5.89, 9.38, 7.68], "O56": [8.45, 2.06, 1.49], "O57": [3.17, 10.62, 5.87], "O58": [5.26, 4.59, 3.55], "O59": [1.71, 7.49, 0.34], "O60": [3.64, 10.64, 0.53], "O61": [10.53, 9.63, 3.43], "O62": [11.61, 11.06, 5.31], "O63": [3.98, 2.03, 6.62], "O64": [7.8, 10.4, 11.31], "O65": [11.17, 5.58, 7.12], "O66": [5.84, 3.29, 7.88], "O67": [8.3, 7.44, 7.07], "O68": [1.64, 4.57, 10.28], "O69": [4.63, 8.21, 11.17], "O70": [11.74, 2.81, 8.69], "O71": [3.7, 0.37, 3.22], "O72": [0.91, 9.76, 11.18], "O73": [3.19, 7.84, 5.03], "O74": [5.96, 4.7, 0.99], "O75": [5.39, 10.35, 9.91], "O76": [4.39, 4.5, 6.05], "O77": [10.21, 10.81, 1.0], "O78": [7.63, 1.3, 9.68], "O79": [8.87, 3.71, 3.67], "O80": [2.84, 9.01, 8.9], "O81": [6.82, 2.05, 3.62], "O82": [2.78, 9.19, 2.49], "O83": [6.51, 5.19, 10.09], "O84": [8.66, 3.46, 10.85], "O85": [9.91, 4.9, 1.0], "O86": [6.94, 3.88, 5.46], "O87": [0.75, 8.63, 4.77], "O88": [1.23, 1.33, 10.74], "O89": [4.13, 6.35, 1.94], "Si90": [8.7, 1.27, 6.96], "Si91": [7.29, 1.24, 2.34], "Si92": [7.84, 2.89, 4.58], "Si93": [0.51, 8.15, 11.15], "Si94": [2.66, 1.13, 6.41], "Si95": [5.55, 4.38, 11.16], "Si96": [5.65, 4.84, 5.11], "Si97": [10.5, 10.73, 8.84], "Si98": [9.23, 7.66, 5.71], "Si99": [9.9, 10.86, 2.62], "Si100": [9.46, 4.92, 11.15], "Si101": [11.31, 9.56, 4.89], "Si102": [1.93, 7.63, 8.61], "Si103": [4.38, 3.44, 7.26], "Si104": [5.5, 5.56, 2.29], "Si105": [2.92, 10.8, 1.99], "Si106": [3.04, 4.97, 9.63], "Si107": [1.69, 7.47, 5.45], "Ir108": [0.06, 0.48, 0.44]}}, "gap_in_hse06_ev": 5.92, "gap_in_r2scan_ev": 4.71, "levels": [{"charges": "+1/0", "above_valence_edge_in_hse06_ev": 0.96, "below_conduction_edge_in_hse06_ev": 4.96, "above_valence_edge_in_r2scan_ev": 0.4}, {"charges": "0/−1", "above_valence_edge_in_hse06_ev": 2.19, "below_conduction_edge_in_hse06_ev": 3.73, "above_valence_edge_in_r2scan_ev": 1.51}, {"charges": "−1/−2", "above_valence_edge_in_hse06_ev": 4.78, "below_conduction_edge_in_hse06_ev": 1.14, "above_valence_edge_in_r2scan_ev": 3.85}, {"charges": "−2/−3", "above_valence_edge_in_hse06_ev": 4.58, "below_conduction_edge_in_hse06_ev": 1.34, "above_valence_edge_in_r2scan_ev": 3.67}, {"charges": "−1/−3", "above_valence_edge_in_hse06_ev": 4.68, "below_conduction_edge_in_hse06_ev": 1.24, "above_valence_edge_in_r2scan_ev": 3.76}], "vertical_levels": [{"from_charge": "+1", "to_charge": "0", "above_valence_edge_in_hse06_ev": 1.95, "below_conduction_edge_in_hse06_ev": 3.97}, {"from_charge": "0", "to_charge": "+1", "above_valence_edge_in_hse06_ev": 0.0, "below_conduction_edge_in_hse06_ev": 5.92}, {"from_charge": "0", "to_charge": "−1", "above_valence_edge_in_hse06_ev": 3.23, "below_conduction_edge_in_hse06_ev": 2.69}, {"from_charge": "−1", "to_charge": "0", "above_valence_edge_in_hse06_ev": 1.16, "below_conduction_edge_in_hse06_ev": 4.76}, {"from_charge": "−2", "to_charge": "−1", "above_valence_edge_in_hse06_ev": 2.49, "below_conduction_edge_in_hse06_ev": 3.43}, {"from_charge": "−2", "to_charge": "−3", "above_valence_edge_in_hse06_ev": 6.47, "below_conduction_edge_in_hse06_ev": -0.55, "notes_on_hse06": ["Here it lies within the conduction band."]}, {"from_charge": "−3", "to_charge": "−2", "above_valence_edge_in_hse06_ev": 3.11, "below_conduction_edge_in_hse06_ev": 2.81}], "u_by_charge_in_hse06_ev": {"0": 1.23, "−1": 2.59, "−2": -0.2}, "states_in_hse06": [{"charge": "+1", "unpaired_electrons": 2, "carriers": "on or beside the defect", "lowest_of_the_charges_tried_at_fermi_levels": "below 0.96 eV", "formation_energy_in_r2scan_ev": 9.06, "correction_included_in_hse06_ev": 0.1, "bonds_of_the_added_Ir": "O at 1.83, O at 1.95, O at 1.96, O at 1.99, O at 2.03, O at 2.03 Å", "atoms_with_most_spin": [{"atom": "Ir108", "spin": 1.15}, {"atom": "O50", "spin": 0.37, "from_the_added_atom_angstrom": 1.8, "bonds": "Si at 1.70, Ir at 1.83 Å"}, {"atom": "O72", "spin": 0.12, "from_the_added_atom_angstrom": 2.0, "bonds": "Si at 1.69, Ir at 1.96, Hf at 2.27 Å"}], "unpaired_electrons_tried_in_either_method": [0, 2, 4], "starts": {"HSE06": 1, "r²SCAN": 20}, "largest_force_ev_per_angstrom": 0.016, "relaxed_positions_of_atoms_that_moved_over_0.15_angstrom": {"Hf3": [5.83, 9.93, 0.33], "Hf6": [3.82, 9.63, 4.13], "Hf11": [6.89, 8.41, 2.99], "O28": [8.4, 10.82, 2.83], "O37": [2.18, 0.79, 7.83], "O41": [5.13, 8.95, 2.11], "O44": [6.14, 0.53, 1.49], "O46": [11.06, 2.33, 0.4], "O50": [1.15, 0.41, 1.53], "O52": [7.6, 8.66, 1.09], "O57": [3.27, 10.67, 5.66], "O60": [3.6, 10.32, 0.4], "O64": [7.9, 10.5, 11.21], "O69": [4.77, 8.07, 11.26], "O71": [3.41, 0.39, 3.0], "O75": [5.46, 10.28, 10.05], "O82": [2.5, 9.15, 2.41], "Si105": [2.77, 10.66, 1.76], "Ir108": [-0.04, 0.45, 0.15]}}, {"charge": "0", "unpaired_electrons": 1, "carriers": "on or beside the defect", "lowest_of_the_charges_tried_at_fermi_levels": "above 0.96 eV and below 2.19 eV", "formation_energy_in_r2scan_ev": 9.46, "bonds_of_the_added_Ir": "O at 1.90, O at 1.96, O at 2.04, O at 2.04, O at 2.05, O at 2.05 Å", "atoms_with_most_spin": [{"atom": "Ir108", "spin": 0.66}, {"atom": "O50", "spin": 0.18, "from_the_added_atom_angstrom": 1.9, "bonds": "Si at 1.64, Ir at 1.90 Å"}], "unpaired_electrons_tried_in_either_method": [1, 3, 5], "starts": {"HSE06": 1, "r²SCAN": 13}, "largest_force_ev_per_angstrom": 0.018, "relaxed_positions_of_atoms_that_moved_over_0.15_angstrom": {"Hf2": [3.41, 7.82, 1.02], "Hf6": [3.8, 9.65, 4.14], "O37": [2.17, 0.76, 7.88], "O41": [5.31, 9.04, 1.9], "O46": [10.99, 2.36, 0.38], "O50": [1.09, 0.47, 1.62], "O52": [8.22, 8.43, 1.37], "O57": [3.24, 10.62, 5.71], "O59": [1.64, 7.35, 0.27], "O60": [3.56, 10.74, 0.4], "O71": [3.37, 0.39, 3.06], "O73": [3.14, 7.88, 4.84], "O82": [2.6, 9.18, 2.3], "Si105": [2.68, 10.78, 1.78], "Ir108": [-0.07, 0.44, 0.11]}}, {"charge": "−1", "unpaired_electrons": 0, "carriers": "on or beside the defect", "lowest_of_the_charges_tried_at_fermi_levels": "above 2.19 eV and below 4.68 eV", "formation_energy_in_r2scan_ev": 10.98, "correction_included_in_hse06_ev": 0.27, "bonds_of_the_added_Ir": "O at 2.00, O at 2.05, O at 2.06, O at 2.07, O at 2.09, O at 2.10 Å", "unpaired_electrons_tried_in_either_method": [0, 2, 4], "starts": {"HSE06": 1, "r²SCAN": 17}, "largest_force_ev_per_angstrom": 0.01, "relaxed_positions_of_atoms_that_moved_over_0.15_angstrom": {"Hf6": [3.83, 9.65, 4.15], "Hf14": [0.28, 3.04, 10.54], "O19": [2.96, 6.4, 9.03], "O37": [2.19, 0.74, 7.88], "O46": [10.96, 2.39, 0.39], "O50": [1.17, 0.51, 1.65], "O57": [3.26, 10.62, 5.71], "O68": [1.63, 4.42, 10.35], "O71": [3.47, 0.38, 3.06], "O82": [2.63, 9.18, 2.37], "O88": [1.42, 1.32, 10.7], "Si105": [2.7, 10.79, 1.81], "Ir108": [-0.06, 0.48, 0.08]}}, {"charge": "−2", "unpaired_electrons": 1, "carriers": "on or beside the defect", "formation_energy_in_r2scan_ev": 14.83, "correction_included_in_hse06_ev": 0.87, "bonds_of_the_added_Ir": "O at 2.00, O at 2.06, O at 2.08, O at 2.11, O at 2.43 Å", "atoms_with_most_spin": [{"atom": "Ir108", "spin": 0.73}, {"atom": "O88", "spin": 0.18, "from_the_added_atom_angstrom": 2.4, "bonds": "Hf at 1.97, Hf at 2.03, Ir at 2.43 Å"}], "other_minima": [{"uncorrected_energy_over_this_in_hse06_ev": 0.06, "unpaired_electrons": 1}], "unpaired_electrons_tried_in_either_method": [1, 3], "starts": {"HSE06": 2, "r²SCAN": 16}, "largest_force_ev_per_angstrom": 0.025, "relaxed_positions_of_atoms_that_moved_over_0.15_angstrom": {"Hf1": [8.89, 1.4, 11.32], "Hf3": [5.85, 9.95, 0.33], "Hf6": [3.89, 9.61, 4.04], "Hf9": [7.6, 6.58, 9.07], "Hf11": [6.95, 8.45, 3.01], "Hf14": [0.36, 2.99, 10.55], "Hf16": [8.94, 8.78, 11.31], "O29": [1.68, 7.58, 7.02], "O37": [2.12, 0.64, 7.71], "O41": [5.2, 8.98, 2.16], "O44": [6.13, 0.58, 1.47], "O46": [10.94, 2.38, 0.37], "O49": [7.43, 0.4, 7.27], "O50": [1.36, 0.63, 1.49], "O52": [7.65, 8.7, 1.12], "O57": [3.36, 10.65, 5.58], "O58": [5.12, 4.67, 3.57], "O60": [3.72, 10.27, 0.46], "O64": [7.81, 10.57, 11.18], "O69": [4.81, 8.08, 11.25], "O71": [3.57, 0.36, 2.97], "O72": [1.07, 9.74, 11.1], "O73": [3.17, 7.88, 4.83], "O77": [9.92, 10.61, 0.92], "O78": [7.74, 1.42, 9.66], "O82": [2.51, 9.22, 2.38], "O88": [1.78, 1.54, 10.44], "Si94": [2.73, 1.04, 6.28], "Si105": [2.79, 10.77, 1.73], "Ir108": [0.04, 0.52, 0.0]}}, {"charge": "−3", "unpaired_electrons": 0, "carriers": "on or beside the defect", "lowest_of_the_charges_tried_at_fermi_levels": "above 4.68 eV", "formation_energy_in_r2scan_ev": 18.5, "correction_included_in_hse06_ev": 1.81, "bonds_of_the_added_Ir": "O at 2.01, O at 2.05, O at 2.06, O at 2.09, Hf at 2.68 Å", "unpaired_electrons_tried_in_either_method": [0, 2, 4], "starts": {"HSE06": 1, "r²SCAN": 16}, "largest_force_ev_per_angstrom": 0.016, "relaxed_positions_of_atoms_that_moved_over_0.15_angstrom": {"Hf1": [8.91, 1.42, 11.3], "Hf2": [3.4, 8.03, 1.01], "Hf3": [5.87, 9.93, 0.32], "Hf6": [3.9, 9.63, 4.02], "Hf9": [7.63, 6.59, 9.1], "Hf11": [6.95, 8.48, 3.03], "Hf14": [0.54, 2.88, 10.5], "Hf15": [1.75, 10.98, 9.43], "Hf16": [8.96, 8.84, 11.35], "Hf17": [10.45, 4.02, 8.1], "O27": [8.02, 8.18, 4.81], "O28": [8.26, 10.8, 3.01], "O29": [1.73, 7.58, 7.04], "O37": [1.89, 0.5, 7.58], "O38": [5.9, 6.36, 5.48], "O41": [5.19, 8.99, 2.19], "O42": [1.68, 1.82, 5.27], "O43": [7.29, 8.41, 9.98], "O44": [6.13, 0.56, 1.49], "O46": [10.93, 2.37, 0.33], "O49": [7.4, 0.42, 7.27], "O50": [1.4, 0.69, 1.4], "O52": [7.6, 8.7, 1.12], "O57": [3.43, 10.68, 5.57], "O60": [3.74, 10.26, 0.46], "O63": [3.86, 1.98, 6.82], "O64": [7.8, 10.59, 11.17], "O65": [11.3, 5.5, 7.15], "O69": [4.81, 8.08, 11.27], "O70": [11.69, 2.64, 8.74], "O71": [3.57, 0.38, 2.96], "O72": [1.1, 9.78, 11.09], "O73": [3.16, 7.89, 4.81], "O76": [4.35, 4.35, 6.0], "O77": [9.83, 10.46, 0.98], "O78": [7.73, 1.43, 9.66], "O82": [2.5, 9.25, 2.38], "O88": [2.15, 1.81, 10.06], "Si94": [2.67, 1.01, 6.29], "Si105": [2.79, 10.81, 1.71], "Ir108": [0.03, 0.55, -0.07]}}]}